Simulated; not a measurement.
{"formula": "HfZrTiNi3PdAs4", "space_group": "Pm", "property": "electric field gradients and quadrupole couplings", "method": {"name": "r²SCAN", "program": "our DFT code", "known_error": "In our tests on 74 crystals, 83 quadrupole couplings of various elements lay typically 10% from the measured ones, and within 25% four times in five, though small ones can be far off."}, "notes": ["The gradients are for atoms at rest. Vzz is the tensor's principal value of largest size. A coupling is the size of eQVzz/h, for the isotope's tabulated quadrupole moment Q (Stone, IAEA, INDC(NDS)-0833, 2021). A site's number counts its element's sites in the structure's order.", "Spin–orbit coupling is left out, which can move the gradients at and beside Hf. In our tests it moved some heavy elements' by next to nothing, and Bi's in Bi₂Se₃ by over half."], "caution": "Some of these results are doubtful; see the notes after them.", "values": {"sites": {"Hf": {"Vzz_1e21_V_per_m2": -12.6, "asymmetry": 1.0, "isotope": "177Hf", "quadrupole_coupling_size_MHz": 1027, "highest_NQR_line_MHz": 197}, "Zr": {"Vzz_1e21_V_per_m2": -3.36, "asymmetry": 0.18, "isotope": "91Zr", "quadrupole_coupling_size_MHz": 14.3, "highest_NQR_line_MHz": 4.26}, "Ti": {"Vzz_1e21_V_per_m2": -0.99, "asymmetry": 0.94, "isotope": "49Ti", "quadrupole_coupling_size_MHz": 5.91, "highest_NQR_line_MHz": 1.15}, "Ni1": {"Vzz_1e21_V_per_m2": 1.26, "asymmetry": 0.43, "isotope": "61Ni", "quadrupole_coupling_size_MHz": 4.93, "highest_NQR_line_MHz": 2.54}, "Ni2": {"Vzz_1e21_V_per_m2": 4.16, "asymmetry": 0.39, "isotope": "61Ni", "quadrupole_coupling_size_MHz": 16.3, "highest_NQR_line_MHz": 8.35}, "Ni3": {"Vzz_1e21_V_per_m2": -1.24, "asymmetry": 0.56, "isotope": "61Ni", "quadrupole_coupling_size_MHz": 4.85, "highest_NQR_line_MHz": 2.55}, "Pd": {"Vzz_1e21_V_per_m2": null}, "As1": {"Vzz_1e21_V_per_m2": 11.8, "asymmetry": 0.05, "Vzz_axis": "at 14° to its shortest bond (to Ni)", "isotope": "75As", "quadrupole_coupling_size_MHz": 88.7, "highest_NQR_line_MHz": 44.4}, "As2": {"Vzz_1e21_V_per_m2": 4.5, "asymmetry": 0.3, "Vzz_axis": "towards a neighbouring Ni", "isotope": "75As", "quadrupole_coupling_size_MHz": 33.9, "highest_NQR_line_MHz": 17.2}, "As3": {"Vzz_1e21_V_per_m2": 1.06, "asymmetry": 0.51, "Vzz_axis": "towards a neighbouring Ni", "isotope": "75As", "quadrupole_coupling_size_MHz": 7.94, "highest_NQR_line_MHz": 4.14}, "As4": {"Vzz_1e21_V_per_m2": 14.0, "asymmetry": 0.67, "Vzz_axis": "at 48° to its shortest bond (to Ni)", "isotope": "75As", "quadrupole_coupling_size_MHz": 105, "highest_NQR_line_MHz": 56.4}}}, "structure": {"cell": {"a": 6.336, "b": 3.768, "c": 7.364, "beta": 91.03}, "sites": [["Hf", "1a", 0, 0, 0], ["Zr", "1b", 0.0694, 0.5, 0.373], ["Ti", "1b", 0.5695, 0.5, 0.5004], ["Ni", "1a", 0.3957, 0, 0.2437], ["Ni", "1a", 0.8916, 0, 0.6276], ["Ni", "1b", 0.6864, 0.5, 0.1225], ["Pd", "1b", 0.1663, 0.5, 0.7515], ["As", "1a", 0.3051, 0, 0.5598], ["As", "1a", 0.7654, 0, 0.3136], ["As", "1b", 0.3127, 0.5, 0.0676], ["As", "1b", 0.7556, 0.5, 0.804]], "relaxed_in": "r²SCAN", "starting_structure": "a calculated one from the Open Quantum Materials Database"}, "ground_state": {"method": "r²SCAN", "program": "our DFT code", "energy_above_hull_meV_per_atom": 32, "magnetic_order": "none"}, "notes_on_the_results": {"notes": ["In 10²¹ V/m², Vzz comes out as −4.6 (asymmetry 0.05) at Pd. That isn't given as a value, since it's what is left of large parts that cancel, on which our codes have disagreed.", "By Löwdin's projections, As1's p orbital along the axis of Vzz holds 1.23 electrons, and the two across it 1.33 each on average; As2's p orbital along the axis of Vzz holds 1.32 electrons, and the two across it 1.33 each on average; As4's p orbital along the axis of Vzz holds 1.17 electrons, and the two across it 1.32 each on average. These counts move charge from anions to cations, so they compare only between sites with like neighbours, and to about 0.03 electron. In our tests an imbalance of under 0.2 electron followed the gradient poorly.", "The gradient at Ni1, Ni2 and Ni3 is less sure than the known error says. In our repeats of gradients over 0.3 × 10²¹ V/m² that passed our other checks, our DFT code's and VASP's sizes differed by over a quarter at 17 of 48 sites of Ni and 12 of 44 of Ir, against 4% of all others.", "At Hf, Zr, Ti, Ni1, Ni2 and Ni3, a coarser mesh of k-points may change the gradient by up to a quarter, or by 0.04 × 10²¹ V/m² where it is small.", "Where the asymmetry is near 1, Vzz's sign and axis say little."]}, "run_times": {"this_property": ["Our DFT code, r²SCAN single point with electric field gradients, 2 runs (11 atoms): 29 s (480 k-points) and 31 s (1,008 k-points) on 16 vCPUs.", "Our DFT code, r²SCAN single point (11 atoms, 480 k-points): 22 s on 16 vCPUs (AMD EPYC).", "Together these used 22 vCPU-minutes."]}}